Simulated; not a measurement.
{"formula": "Cu2HgSiS4", "space_group": "Pmn2_1", "property": "vacancy", "of": {"defect": "Si vacancy", "ends_as": "Cu on Si's site beside a vacancy of Cu", "charge": 0}, "method": {"name": "r²SCAN supercell, relaxed in a fixed cell", "program": "dft", "known_error": "In 25 pure metals the vacancy's energy was 0.3 eV from the measured one on average and up to 1.1 eV off, and five vacancies other than O's in compounds with a gap were 0.2 to 1.1 eV too low; no alloy or metallic compound was checked, and of magnetic compounds only two oxides, whose O vacancies were 0.3 and 0.9 eV too high."}, "notes": ["It is in a supercell of 64 atoms that repeats every 11.8 Å.", "In the compound the chemical potential of Si is at most its element's, and wherever it is lower, the vacancy costs less by as much.", "Only the neutral defect was calculated, though in a crystal with a gap a charged one may cost less.", "The values leave out spin–orbit coupling.", "The remaining notes are on the crystal's structure and ground state.", "r²SCAN puts Cu's and Ag's filled d levels too high, so such a compound's gap is typically 0.6 to 1.1 eV too narrow, and can close."], "values": {"formation_energy_with_its_atom_put_in_its_element_eV": 3.08, "the_same_with_no_atom_moved_eV": 4.85, "element_as": "Si (space group Fd-3m)", "change_of_net_moment_muB": null}, "structure": {"cell": {"a": 7.609, "b": 6.447, "c": 6.266}, "sites": [["Cu", "4b", 0.2489, 0.1734, 0], ["Hg", "2a", 0, 0.3478, 0.4948], ["Si", "2a", 0, 0.6813, 0.0055], ["S", "2a", 0, 0.3576, 0.0893], ["S", "2a", 0, 0.7116, 0.6647], ["S", "4b", 0.2228, 0.8407, 0.1362]], "relaxed_in": "r²SCAN", "starting_structure": "a calculated one from the Materials Project"}, "ground_state": {"method": "r²SCAN", "program": "dft", "energy_above_hull_meV_per_atom": 0, "magnetic_order": "none"}, "notes_on_the_results": {"notes": ["Relaxing moves the nearest atoms: 4 S by 0.08 Å outwards on average. One Cu atom moves into the empty site and leaves its own, so the defect is an antisite beside a vacancy of Cu. The distances that shorten by 0.4 Å or more, to under 3.6 Å, are 1 Cu–S from 4.11 to 2.22 Å, 1 Cu–S from 5.62 to 2.24 Å and 1 Cu–S from 4.27 to 2.25 Å.", "It has no moment. A state with another net moment lies within 0.01 eV of this one, so its moment is unsure. The crystal's gap in r²SCAN is 0.74 eV, and the vacancy leaves 4.0 empty states about 0.1 eV above the valence band.", "A learned potential (PET-OMat) gave DFT its first guess. It also pushed the atoms around this vacancy to look for other minima, and the lowest that it reached in that way led DFT to a higher form. Six further starting structures for DFT had a new bond or two between the vacancy's anions. Those gave no clearly lower form. The potential also relaxed nearby atoms of other elements into the empty site. Only its lowest result was a further starting structure for DFT, with one Cu moved in from 3.7 Å away. That led to the lowest form. No run began with a new bond between the anions around the site that the Cu left, which might lower the form with the moved Cu. A form with the site still empty could persist behind a barrier, which wasn't calculated. Such a search can miss a still lower form. Also relaxed: the same site from its first guess, 1.06 eV higher (its largest move is Hg's 0.31 Å); the same site from a pushed guess, 1.37 eV higher (its largest move is S's 0.83 Å and its shortest new contact is S–S at 2.14 Å); the same site from a starting structure with bonded anions, 1.51 eV higher (its largest move is S's 0.72 Å and its shortest new contact is S–S at 2.09 Å); the same site from a starting structure with bonded anions, 1.53 eV higher; the same site from a starting structure with bonded anions, 1.94 eV higher. Part of that comparison is only on the relaxation's coarser k-points."]}, "run_times": {"this_property": ["The learned potential PET-OMat, relaxations of a supercell with a vacancy (63 atoms, 1 defect position): 31 s on 16 vCPUs (Intel Xeon).", "r²SCAN relaxation in a fixed cell, 17 runs (63 atoms, 2×2×2 k-mesh): from 25 s (6 steps) to 1.9 min (spin-polarised, 6 steps) on 16 vCPUs (AMD EPYC), summing to 19 min.", "r²SCAN relaxation in a fixed cell, 2 runs (2×2×2 k-mesh): 5.6 min (63 atoms, 5 steps) and 6.1 min (64 atoms, 7 steps) on 4 vCPUs (Intel Xeon).", "r²SCAN single point, 37 runs (63 atoms): from 25 s (2×2×2 k-mesh, spin-polarised) to 2.8 min (45 k-points) on 16 vCPUs, summing to 38 min.", "r²SCAN single point, 7 runs: from 13 s (16 atoms, 32 k-points) to 13 min (63 atoms, 2×2×2 k-mesh, spin-polarised) on 4 vCPUs, summing to 38 min.", "Together these used 19 vCPU-hours.", "Its runs, timed or not, include those on the perfect crystal, but not any shared ones behind its element's energy.", "Besides those, the learned potential PET-OMat, relaxations with an atom of another element moved into the empty site: 3 min on 16 vCPUs (Intel Xeon), for 64 vacancies at once."]}}